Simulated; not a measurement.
{"formula": "Ba2GeTe2Se2", "space_group": "P2_1/m", "property": "point defect", "of": {"defect": "Ge vacancy"}, "method": {"name": "r²SCAN+rVV10 supercell at one k-point, searched from several starting structures in PBEsol, corrected for its size, and set against HSE06's band edges", "program": "VASP 6.6.1, with our DFT code for the band edges and the permittivity, and pydefect 0.10.1 for the correction"}, "notes": ["Charges from +2 to −4 were calculated, in a supercell of 56 atoms whose images lie 12.3 Å apart. There, at one mean-value k-point, away from Γ, VASP relaxed 51 defect structures with PBEsol, and then, with r²SCAN+rVV10, the best at each charge that the defect held. A relaxation stops, often at its first step in the second functional, once it is predicted to gain under 4 meV more in the first or 8 meV in the second, and that gain is counted. One that runs out of steps may have up to 50 meV left. The size correction (after Kumagai and Oba) uses a static permittivity of 11.3 to 14.1 by axis.", "At a charge of −2 or above, the vacancy's holes can bond the anions around it in many ways. So further starting structures brought those anions together, or moved one towards the empty site. The most promising new structures, if any, were also relaxed in r²SCAN+rVV10, and count where it finds them clearly lower. A still lower one isn't ruled out.", "The remaining notes are on the crystal's structure and ground state.", "Without spin–orbit coupling, a narrow gap in r²SCAN+rVV10 of a compound of Sb, Te, Hg or Tl can be too wide as well as too narrow.", "With spin–orbit coupling a gap in r²SCAN+rVV10 is usually too narrow, so it needn't be nearer the real one than the gap without."], "structure": {"cell": {"a": 7.429, "b": 7.211, "c": 9.296, "beta": 108.36}, "sites": [["Ba", "2e", 0.219, 0.25, 0.0546], ["Ba", "2e", 0.2292, 0.25, 0.5568], ["Ge", "2e", 0.7856, 0.25, 0.1989], ["Te", "2e", 0.6062, 0.25, 0.3955], ["Te", "2e", 0.6144, 0.25, 0.9112], ["Se", "4f", 0.0039, 0.0041, 0.7458]], "relaxed_in": "r²SCAN+rVV10", "starting_structure": "a calculated one from the Materials Project"}, "values": {"host_band_gap_eV": 1.55, "stable_charges": [2, 1, 0, -2], "transition_levels": [{"charges": "+2/+1", "above_valence_band_eV": 0.4, "below_conduction_band_eV": 1.16}, {"charges": "+1/0", "above_valence_band_eV": 0.57, "below_conduction_band_eV": 0.99}, {"charges": "0/-2", "above_valence_band_eV": 1.02, "below_conduction_band_eV": 0.53}], "formation_energy_with_fermi_level_at_valence_band_top_eV": {"+2": 0.89, "+1": 1.29, "0": 1.85, "-2": 3.89, "-3": 5.72, "-4": 7.59}, "formation_energy_with_fermi_level_in_mid_gap_eV": 1.85, "growth_for_these_energies": {"favours_the_defect": "most", "chemical_potentials_from_elements_at_0_K_eV": {"Ge": -0.51}, "in_equilibrium_with": ["solid Ba₂GeTeSe₃ from our own calculations", "solid BaSe from the Materials Project", "solid BaTe₃ from the Materials Project"]}, "opposite_growth": {"chemical_potentials_from_elements_at_0_K_eV": {"Ge": 0.0}, "in_equilibrium_with": ["elemental Ge"], "adds_to_formation_energy_eV": 0.51}, "unpaired_electrons": {"+2": 0, "+1": 1, "0": 0, "-2": 0}}, "ground_state": {"method": "r²SCAN+rVV10", "program": "our DFT code", "energy_above_hull_meV_per_atom": 0, "magnetic_order": "none"}, "notes_on_the_results": {"notes": ["Aligned by the mean electrostatic potential, HSE06's valence-band top lies 0.24 eV below r²SCAN+rVV10's, and its conduction-band bottom 0.19 eV above r²SCAN+rVV10's, whose gap is 1.11 eV with the supercell's settings. These values leave out spin–orbit coupling, which narrows the ground state's gap by 0.11 eV. Unless it is said below, a deep level stays put while those edges move, so its depth changes by that edge's shift.", "The level (0/−2) takes more than one electron at once (negative U), and there the charge −1 lies 0.14 eV higher with its hole self-trapped (and its self-interaction taken out).", "At a charge of −2, its 2 nearest Se (at first 2.36 Å away) move about 0.5 Å inwards, and its 2 nearest Te (at first 2.58 Å away) move about 0.35 Å outwards, and two Se have formed a bond of 2.43 Å. At a charge of 0, one Te atom nearby moves 1.5 Å towards the site, and then has 2 Se at 2.55 Å. At a charge of +1, with one unpaired electron and 88% of the atoms' spin on two Te, one Te atom nearby moves 1.9 Å towards the site, and then has 2 Se at 2.55 Å and 1 Te at 3.21 Å. At a charge of +2, one Te atom nearby moves 2.2 Å, into the empty site, and then has 2 Se at 2.53 Å and 1 Te at 2.74 Å.", "At a charge of −4 it or the atoms near it can rearrange, but the best such structure that was found misses being stable by 0.60 eV where it comes nearest: its 2 nearest Se (at first 2.36 Å away) move about 0.15 Å outwards, and its 2 nearest Te (at first 2.58 Å away) move about 0.3 Å outwards.", "The following capture's numbers are only for information, and aren't settled, since one of its two states is never stable. At a charge of −1 the defect can capture an electron from the conduction-band bottom, which frees 0.67 eV. The atoms then move, by 6.4 amu^½ Å in mass-weighted distance, and give 0.40 eV to phonons, so the emission peaks at 0.27 eV. Of that relaxation, 0.16 eV is the correction for the cell's size, mostly for the ions' polarisation beyond it. The motion and its forces are only those within the cell. By the forces that set off that motion, the phonons' mean energy is 12 meV, and so the Huang–Rhys factor is 35. That makes the band 0.16 eV wide at half its height in the cold, and 0.34 eV at 300 K. The two states' parabolas cross 0.04 eV up, which is the classical barrier to capture without light. Any error in HSE06's gap passes into these energies. This capture is at the level (−1/−2), 0.88 eV above the valence-band top and 0.67 eV below the conduction-band bottom. That isn't among the levels above, since the state at a charge of −1 misses being stable by 0.14 eV where it comes nearest. In that state the hole traps itself. 67% of its orbital is on one Te, with 7% on one Se and 6% on one Ba nearby. The Te's 4 bonds to Ba, of 3.35 to 3.55 Å, lengthen by between 0.05 and 0.17 Å. The Te moves 0.27 Å relative to those neighbours.", "With the Fermi level at the valence-band top, the formation energy is 3.01 eV at a charge of −1. By these runs that charge is never stable.", "The size correction reaches 2.4 eV, so the energy at a charge of −4 is less sure. The charge +1 is stable by only 0.08 eV, which is within this method's error, so it may not be stable at all. At a charge of +2 it has in effect become Te on Ge's site beside a vacancy of Te. No barrier to that change was calculated, so a plain vacancy may persist, with other levels. Only the nearest neighbours are listed, so longer bonds may be left out."], "on_the_method": {"known_error": "This sort of defect wasn't checked systematically, but donors' levels deeper than 0.1 eV were 0.4 eV from measured ones on average, and anion vacancies' 0.6 eV; formation energies were 0.5 eV off for Schottky and Frenkel pairs, nearly all in halides, and a like calculation of neutral oxygen vacancies was 0.8 eV off."}}, "run_times": {"this_property": ["Our DFT code, r²SCAN single point (14 atoms, 24 k-points): 16 s on 4 vCPUs (AMD EPYC).", "Our DFT code, r²SCAN single point (14 atoms, 90 k-points): 15 s on 16 vCPUs (AMD EPYC).", "Our DFT code, r²SCAN single point with band energies (14 atoms, 24 k-points, bands at 75 k-points): 16 s on 16 vCPUs (AMD EPYC).", "Our DFT code, r²SCAN single point with band energies (14 atoms, 24 k-points, bands at 22 k-points): 26 s on 4 vCPUs (AMD EPYC).", "Our DFT code, HSE06 single point with band energies (14 atoms, 36 k-points, bands at 3 k-points): 3.2 min on 32 vCPUs (AMD EPYC).", "Our DFT code, r²SCAN single point with band energies (14 atoms, 40 k-points, bands at 4 k-points): 19 s on 4 vCPUs (AMD EPYC).", "Our DFT code, r²SCAN DFPT Γ-point phonons, permittivity and Born charges with their ground state (14 atoms, 60 k-points, further k-points of its own for the field's response): 3.7 min on 16 vCPUs (AMD EPYC).", "pydefect, finite-size charge corrections, 53 runs: 2 to 4 s each on 4 vCPUs, summing to 2.1 min.", "Its runs, timed or not, include those on the perfect crystal, and any on an element, but not those behind its hull of competing phases."]}}